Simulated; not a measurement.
{"material": "P4₂/mnm MgF₂(100) on P-6m2 WC(10-10)", "what": "A dielectric film's permittivity, and the inverse capacitance of its ideal interface, calculated in r²SCAN+rVV10", "check_against_measurements": "The interface capacitance from this method failed its check against measurements, so it is only an ideal, abrupt interface's and shouldn't be taken for a real device's. On six measured capacitors it did worse than guessing, being about 60 m²/F too low for two of amorphous Al₂O₃, for which sapphire stood in, and from 7 too low to 9 too high for the others. The permittivities were far better than guessing, but also missed the bars that were set beforehand: the static one through a few crystals with soft modes, and the electronic one narrowly.", "cell": {"method": "Both lattices are from r²SCAN+rVV10 in VASP, and the electrode is strained to fit the film. This is the pair's smallest fit, whose faces needn't be those that would grow. The learned potential PET-MAD, with D3's dispersion, relaxed 32 placings and chose the endings and how the two lie. r²SCAN+rVV10 in our DFT code then relaxed the stack to 0.01 eV/Å, within any symmetry that it nearly had, and with the electrode's last 3 Å held where that potential left it. The DFT runs have no spin. It wasn't searched for unstable modes, and nothing tests whether the two would react.", "film": {"bulk_lattice_lengths_A": [4.586, 4.586, 3.027], "atoms": 90, "thickness_between_outer_atoms_A": 22.6, "plane_at_the_interface_before_relaxing": "3 F"}, "electrode": {"bulk_lattice_lengths_A": [2.905, 2.905, 2.833], "atoms": 40, "thickness_between_outer_atoms_A": 8.2, "plane_at_the_interface_before_relaxing": "5 C", "strain_in_the_plane": "+4.2% and −2.9%"}, "shortest_distance_across": "2.32 Å, from the electrode's W to the film's F"}, "definitions": "The permittivity is along the film's normal. For a film of thickness t, 1/C per area is t/(ε ε₀) plus this one interface's inverse capacitance, and a capacitor's other interface adds its own. t counts from where the film would begin if all its atoms had the density of its middle, and each Å by which that plane is moved into the film adds 11.29/ε m²/F. A negative value only means that the film acts thinner than t. The added oxide thickness is the same quantity in Å of SiO₂. The electrode's imperfect screening is included. A small part of that, the Fermi level's rise within its bands, was worked out from its levels outside the program. Here t counts from 1.32 Å above the electrode's highest atom. Our DFT code's own output counts t from the input's dielectric_boundary, midway between the two sides, and lacks that small part, so it prints another value.", "with_relaxed_ions": {"method": "r²SCAN+rVV10, on 9×2 k-points with 0.15 eV of Gaussian smearing. A charged sheet over the film draws in 3×10¹² electrons per cm², and the values come from a straight line through the potential's change in the film. The ions relax in its field, at 0 K, with the film free along its normal and in shear but clamped in its plane. Constant forces cancel those that the first relaxation left.", "program": "Our DFT code (PAW, 500 eV)", "known_error": "The permittivity was a median of 4% from measurements at room temperature, on 39 crystals, but four of the five measured above 30 came out 18 to 110% too high. The inverse capacitance failed its check, and in trials on about 40 stacks a thicker film, a tighter relaxation or an electrode's finer k-mesh moved it by up to 0.8 m²/F, but for one that then fell into another structure.", "errors_from_the_lines_bend_and_any_leak_alone": {"permittivity": 0.05, "inverse_capacitance_m2_per_F": 0.2}, "static_permittivity": 5.37, "inverse_interface_capacitance_m2_per_F": -1.6, "added_oxide_thickness_A": -0.5}, "with_frozen_ions": {"method": "r²SCAN+rVV10, on 9×2 k-points with 0.15 eV of Gaussian smearing. A charged sheet over the film draws in 3×10¹² electrons per cm², and the values come from a straight line through the potential's change in the film. The ions are frozen.", "program": "Our DFT code (PAW, 500 eV)", "known_error": "The permittivity was 5% too high on average, against 36 measured crystals. This inverse capacitance wasn't compared with measurements. A k-mesh twice as fine moved it by up to 0.3 m²/F on ten electrodes. VASP repeated it within 0.5 on five of the six stacks that had a value in both codes.", "errors_from_the_lines_bend_and_any_leak_alone": {"permittivity": 0.0006, "inverse_capacitance_m2_per_F": 0.02}, "electronic_permittivity": 1.96, "inverse_interface_capacitance_m2_per_F": 2.9, "added_oxide_thickness_A": 1.0}, "bulk_crystal": {"method": "The dielectric response of the film's bulk crystal in r²SCAN+rVV10, along the film's normal, at 0 K and in a fixed cell", "program": "our DFT code", "known_error": "Against measurements, the electronic value was 5% too high on average (41 crystals). The static one was a median of 5% off (43), but up to 60% too high where a mode is soft, and over three times too high in rutile.", "pressure_at_this_lattice_GPa": 1.2, "static_permittivity": 5.29, "electronic_permittivity": 1.96}, "structure": {"about": "As relaxed above. The first 90 atoms are the film's.", "cell_in_the_plane_A": [[3.027, 0.0], [0.0, 13.759]], "symbols": "F Mg F F Mg F F Mg F F Mg F F Mg F F Mg F F Mg F F Mg F F Mg F F Mg F F Mg F F Mg F F Mg F F Mg F F Mg F F Mg F F Mg F F Mg F F Mg F F Mg F F Mg F F Mg F F Mg F F Mg F F Mg F F Mg F F Mg F F Mg F F Mg F F Mg F W C W C W C W C W C W C W C W C W C W C W C W C W C W C W C W C W C W C W C W C", "positions_A": "3.03 1.57 38.42; 1.51 2.20 37.47; 3.03 3.29 36.64; 1.51 0.93 35.99; 3.03 -0.03 35.14; 1.51 3.62 34.27; 0.00 1.33 33.71; 1.51 2.27 32.83; 0.00 3.20 31.94; 1.51 0.90 31.41; 0.00 -0.02 30.52; 1.51 3.64 29.62; 0.00 1.35 29.11; 1.51 2.28 28.21; 0.00 3.18 27.30; 1.51 0.90 26.80; 0.00 -0.02 25.92; 1.51 3.60 24.96; 0.00 1.30 24.45; 1.51 2.19 23.54; 0.00 3.11 22.65; 1.51 0.86 22.06; 0.00 -0.09 21.16; 1.51 3.62 20.33; 0.00 1.29 19.72; 1.51 2.25 18.87; 0.00 3.20 17.99; 1.51 0.97 17.33; 0.00 13.69 16.53; 1.51 4.32 15.79; 3.03 6.17 38.42; 1.51 6.79 37.47; 3.03 7.88 36.64; 1.51 5.52 36.00; 3.03 4.56 35.15; 1.51 8.20 34.27; 0.00 5.92 33.71; 1.51 6.85 32.83; 0.00 7.77 31.94; 1.51 5.49 31.41; 0.00 4.57 30.52; 1.51 8.21 29.61; 0.00 5.93 29.09; 1.51 6.84 28.18; 0.00 7.76 27.29; 1.51 5.45 26.77; 0.00 4.53 25.86; 1.51 8.24 24.99; 0.00 5.94 24.49; 1.51 6.85 23.58; 0.00 7.81 22.71; 1.51 5.41 22.24; 0.00 4.51 21.30; 1.51 8.30 20.53; 0.00 6.00 20.06; 1.51 6.94 19.19; 0.00 7.82 18.29; 1.51 5.53 17.89; 0.00 4.81 16.88; 1.51 7.55 16.08; 3.03 10.75 38.42; 1.51 11.38 37.47; 3.03 12.46 36.63; 1.51 10.11 36.00; 3.03 9.15 35.14; 1.51 12.79 34.26; 0.00 10.50 33.71; 1.51 11.43 32.82; 0.00 12.36 31.93; 1.51 10.06 31.40; 0.00 9.13 30.51; 1.51 12.81 29.62; 0.00 10.51 29.11; 1.51 11.44 28.21; 0.00 12.36 27.32; 1.51 10.07 26.79; 0.00 9.16 25.89; 1.51 12.83 25.03; 0.00 10.55 24.49; 1.51 11.50 23.61; 0.00 12.40 22.68; 1.51 10.17 22.18; 0.00 9.24 21.33; 1.51 12.72 20.28; 3.03 10.44 19.72; 1.51 11.33 18.77; 3.03 12.34 17.99; 1.51 9.94 17.23; 3.03 8.75 16.55; 1.51 12.68 15.81; 3.03 4.62 6.00; 1.51 6.00 6.70; 1.51 4.63 8.41; 0.00 6.00 9.24; 0.00 4.63 10.91; 1.51 6.01 11.75; 1.51 4.63 13.45; 0.00 6.02 14.04; 3.03 7.38 6.00; 1.51 8.75 6.70; 1.51 7.38 8.41; 0.00 8.75 9.24; 0.00 7.38 10.93; 1.51 8.74 11.74; 1.51 7.39 13.51; 0.00 8.83 14.13; 3.03 10.13 6.00; 1.51 11.50 6.70; 1.51 10.13 8.41; 0.00 11.51 9.23; 0.00 10.13 10.91; 1.51 11.51 11.71; 1.51 10.13 13.39; 0.00 11.49 13.92; 3.03 12.88 6.00; 1.51 0.50 6.70; 1.51 12.88 8.41; 0.00 0.50 9.24; 0.00 12.88 10.92; 1.51 0.49 11.75; 1.51 12.89 13.50; 0.00 0.54 14.17; 3.03 1.87 6.00; 1.51 3.25 6.70; 1.51 1.87 8.41; 0.00 3.25 9.23; 0.00 1.87 10.91; 1.51 3.26 11.70; 1.51 1.86 13.41; 0.00 3.21 13.90"}, "run_times": ["structure search with the learned potential PET-MAD and D3 (130 atoms): 175 s on 16 vCPUs (Intel Xeon).", "r²SCAN+rVV10 relaxation of the stack in our DFT code (130 atoms): 304 s on 16 vCPUs (AMD EPYC).", "r²SCAN+rVV10 gating of the stack with frozen ions in our DFT code (130 atoms): 528 s on 16 vCPUs (AMD EPYC).", "r²SCAN+rVV10 gating of the stack with relaxed ions in our DFT code (130 atoms): 1,021 s on 32 vCPUs (AMD EPYC).", "r²SCAN+rVV10 dielectric response of the bulk crystal in our DFT code (6 atoms): 23 s on 16 vCPUs (AMD EPYC)."]}